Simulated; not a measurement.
{"formula": "SrS", "space_group": "Fm-3m", "property": "the electronic and static permittivities, Born charges and optical vibrations at Γ", "method": {"name": "the dielectric response, starting from the crystal as relaxed in r²SCAN0", "program": "our DFT code", "run_in": "r²SCAN0", "as_run": ["Our DFT code calculated the response to a field and the vibrations at Γ by perturbation theory in r²SCAN0, for the relaxed crystal."], "by_quantity": ["birefringence: r²SCAN0, of the electrons alone, at long wavelengths; in size", "refractive index: r²SCAN0, of the electrons alone, at long wavelengths"], "in_general": "Perturbation theory gives the electronic permittivity and, except in most magnets, the Born charges. Where it can't take the ground state's functional, another stands in. Harmonic vibrations give the ions' part. Against measurements, r²SCAN's electronic permittivity was typically 5% off (HSE06's 2%), at worst 31% high or 66% low, and the top frequency 3%. Across 120 crystals, r²SCAN's static permittivity was typically 4% off below 20, and 21% above. Our DFT code gives the electrons' response and force constants. A repeat uses VASP. Our own scripts take slopes where runs give only forces or Berry phases, impose symmetry and sum rules, find the modes, and apply Gonze and Lee's formulas."}, "notes": ["Our DFT code calculated the response to a field and the vibrations at Γ by perturbation theory in r²SCAN0, for the relaxed crystal."], "values": {"electronic_permittivity": 4.0, "static_permittivity": 9.9, "refractive_index": 2.0, "birefringence": 0, "lowest_optical_vibration_at_Γ_in_cm⁻¹": 188, "highest_vibration_at_Γ_without_the_longitudinal_shift_in_cm⁻¹": 188, "highest_vibration_at_Γ_with_the_longitudinal_shift_in_cm⁻¹": 295}, "structure": {"cell": {"a": 6.032}, "sites": [["Sr", "4a", 0, 0, 0], ["S", "4b", 0.5, 0.5, 0.5]], "relaxed_in": "r²SCAN0", "starting_structure": "a measured one from the Crystallography Open Database"}, "notes_on_the_results": {"notes": ["Electronic permittivity ε∞, with the ions held: 4.00. Well below the gap and above the vibrations, the mean gives a refractive index of 2.000.", "Born charges in e, as means over directions: Sr +2.33, S −2.33.", "Static permittivity, with the ions free and the cell held: 9.86. The ions' part comes from the vibration at 188 cm⁻¹, whose kinetic energy is 73% S and 27% Sr.", "Optical vibrations at Γ, without the longitudinal shift, in cm⁻¹: 188* (×3). Those marked * are infrared-active. With the field that a long polar wave brings, the highest frequency in any direction is 295 cm⁻¹."]}, "run_times": {"this_calculation": ["Our DFT code, r²SCAN0 DFPT Γ-point phonons with their ground state (2 atoms, 6×6×6 k-mesh): 15 s on 16 vCPUs (Intel Xeon).", "Our DFT code, r²SCAN0 single point (2 atoms, 4×4×4 k-mesh): 7 s on 16 vCPUs (Intel Xeon).", "Our DFT code, r²SCAN0 DFPT permittivity and Born charges with their ground state, 2 runs (2 atoms): 5 s (4×4×4 k-mesh) and 96 s (6×6×6 k-mesh) on 16 vCPUs (Intel Xeon).", "Together these used 33 vCPU-minutes."]}}